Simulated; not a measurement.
{"property": "XPS core-level shifts at a defect", "host": "wurtzite AlN", "formula": "AlN", "space_group": "P6_3mc", "defect": "O on a site of N next to Sc on a site of Al", "symbol": "O_N–Sc_Al(-1)", "charge": -1, "series": ["Core-level shifts of O in wurtzite AlN", "Core-level shifts of Sc in wurtzite AlN", "Core-level shifts of the host's atoms around a guest on a site of N next to Sc on a site of Al in wurtzite AlN"], "method": "Every value is calculated by DFT, and not measured, in the plane-wave PAW program VASP 6.6.1. The cell has 160 sites, on a lattice from r²SCAN in our DFT code, with one mean-value k-point, a cutoff of 410 eV and the PAW files Al_GW, N, O and Sc_sv. The start is the lowest state of this charge in an earlier search of many sites, shapes and spins, in r²SCAN and HSE06. Its relaxation is in the meta-GGA r²SCAN, as a closed shell. That state's bonds, charges and core levels are used to choose at most three atoms, within 5.5 Å of the defect. On that structure, r²SCAN, the screened hybrid HSE06 and the GGA PBEsol give each one's binding energy as the difference of two total energies (ΔSCF), without and with a whole core hole. Its electron leaves the cell, the valence electrons relax, and the atoms and the other core electrons are held. The hole has no spin, and there is no spin–orbit coupling. Such an energy holds a constant of the PAW file, so only its shift is given, from a reference in the same supercell. Our own code aligns each cell with the perfect one by its far atoms' core levels, and takes out the potential of a charged defect's images, as Kumagai and Oba's point charges (Phys. Rev. B 89, 195205) in the crystal's calculated static permittivity. Bader charges are from critic2, with the smooth valence density summed in the whole density's basins, so they can differ from all-electron ones. The warm-ups start from neutral atoms' density, which in a charged cell draws a harmless warning from VASP's mixer (BRMIX).", "definitions": "A positive shift is to a higher binding energy. It's that between two peaks of one sample, with one Fermi level, in the limit of few defects. A defect that moves the Fermi level also moves all the peaks together, which isn't counted. A charged defect's own potential is counted, with no screening by free carriers or by a nearby defect of the other sign. The initial-state part is from the Kohn–Sham core level in the ground state, and the screening part is the rest, which is negative where the electrons screen the hole better than at the reference. The final state is the one that an SCF with a closed shell reached, and there are no satellites, widths or intensities. Few atoms lie beside a dilute defect, so a shift doesn't show that its peak could be seen. A small v is a vacancy.", "lab_check": "This method missed its lab check, whose mark was a mean miss of 25%. On 36 shifts of a host's atom with one or two known bonds changed, r²SCAN's mean miss was 0.63 eV, or 56% of the measured shifts' mean size (59% in HSE06 and 52% in PBEsol). Of the 34 that were measured at 0.3 eV or more, it gave 33 the right sign and 1 almost no shift, but it gave the smaller shift of Si–H in silicon the wrong sign. All are lines of O, C, Si, Ge or As, so no metal's line was checked, and none was measured at a lone defect in a bulk crystal. They are of the same bond at a surface, at an interface or in a film, where its strain, screening and charge differ. Our shift was too large in 13 of the 14 where our defect was charged (mostly O–H), and too small in 15 of the 22 where it was neutral. On 6 shifts between two forms of a guest, mostly in heavily doped or implanted samples, r²SCAN's mean miss was 2.55 eV (89%), with every sign right. Most of that miss is from two shifts in SiO₂ between forms of opposite charge, which it made about 2.5 times too large.", "known_error": "In our tests in r²SCAN, a cell about twice as large moved 35 shifts at 16 charged defects by a mean 0.02 eV (1.5% of their mean size) and at most 0.08, and 12 shifts at 6 neutral ones by a mean 0.04 eV (6%) and at most 0.15, at a deep defect in silicon. A cutoff of 600 eV with harder PAW files for the light elements moved 20 shifts by a mean 0.01 eV (0.7%). Like atoms' core levels in the perfect cells differ by up to 0.04 eV, and mostly by under 0.01, so a shift of under 0.1 eV means little. Searching 61 defects again, with three times the random moves, found a lower state at 7 of their 183 stable charges (4%).", "notes": ["In our tests on a few gas molecules, the frozen core of this PAW file for Al put two Al 2p shifts a mean 0.15 eV (12%) off all-electron ΔSCF's in PySCF."], "lines": [{"line": "O 1s", "atom": "O1", "which": "the defect's own O", "neighbours_in_r²SCAN": "3 Al at 1.77 to 1.95 Å and 1 Sc at 2.08 Å", "Bader_charge_in_r²SCAN_e": -1.7, "against": "the line of O_N(+1) in the same crystal", "shift_eV": {"r²SCAN": -3.04, "HSE06": -3.0, "PBEsol": -2.83}, "agreement_between_methods": "The three methods agree on the sign. They span 0.21 eV, or 7% of their mean size.", "parts_in_r²SCAN_eV": {"initial_state": -3.1, "screening": 0.06}, "alignment_and_images_included_in_r²SCAN_eV": -0.79, "reference_sites_in_r²SCAN": [{"neighbours": "4 Al at 1.95 to 1.98 Å", "Bader_charge_e": -1.74}]}, {"line": "Sc 2p", "atom": "Sc2", "which": "the defect's own Sc", "neighbours_in_r²SCAN": "3 N at 2.06 to 2.21 Å and 1 O at 2.08 Å", "Bader_charge_in_r²SCAN_e": 1.73, "against": "the line of Sc_Al(0) in the same crystal", "shift_eV": {"r²SCAN": -1.47, "HSE06": -1.63, "PBEsol": -1.32}, "agreement_between_methods": "The three methods agree on the sign. They span 0.31 eV, or 21% of their mean size.", "parts_in_r²SCAN_eV": {"initial_state": -0.7, "screening": -0.77}, "alignment_and_images_included_in_r²SCAN_eV": -0.39, "reference_sites_in_r²SCAN": [{"neighbours": "4 N at 2.04 to 2.08 Å", "Bader_charge_e": 1.85}]}, {"line": "Al 2p", "atom": "Al3", "which": "the Al whose bonds the defect changes most, or one of several such, which is on or near a site of its own, 1.8 Å from the nearest part of the defect", "neighbours_in_r²SCAN": "1 O at 1.77 Å and 3 N at 1.87 to 1.91 Å", "Bader_charge_in_r²SCAN_e": 2.4, "against": "the line of Al in the perfect crystal", "shift_eV": {"r²SCAN": -0.23, "HSE06": -0.21, "PBEsol": -0.23}, "agreement_between_methods": "The three methods agree on the sign. They span 0.02 eV, or 9% of their mean size.", "parts_in_r²SCAN_eV": {"initial_state": -0.18, "screening": -0.05}, "alignment_and_images_included_in_r²SCAN_eV": -0.37, "reference_sites_in_r²SCAN": [{"neighbours": "4 N at 1.89 to 1.90 Å", "Bader_charge_e": 2.4}]}], "structure_in_r²SCAN": {"shape": "One O lies between the sites, with 3 Al at 1.77 to 1.95 Å and 1 Sc at 2.08 Å. One Sc lies on a 4-fold site of Al, with 3 N at 2.06 to 2.21 Å and 1 O at 2.08 Å. A 4-fold site of N is empty, 1.07 Å from the O and 1.71 Å from the Sc. Those two atoms are 2.08 Å apart.", "largest_force_eV_per_Å": 0.02, "triplet_above_the_closed_shell_at_this_structure_and_k_point_eV": 0.89, "nearest_and_most_shifted_atoms": {"columns": "atom, x, y and z (Å from the defect's middle), Bader charge (e), and initial-state shift (eV; Al 2p, N 1s, O 1s and Sc 2p) from its own site in the perfect crystal, or for one of the defect's own atoms from its reference", "rows": ["O1 -0.661 0.388 0.550 -1.70 -3.10", "Sc2 1.050 -0.612 -0.074 +1.73 -0.70", "Al3 -0.423 2.122 0.264 +2.40 -0.18", "Al4 -2.039 -0.691 0.255 +2.40 -0.18", "Al5 -0.326 0.184 -2.414 +1.35 -1.18", "Al6 -0.446 0.257 2.487 +2.42 -0.47", "N7 2.841 0.301 -0.536 -2.27 -0.69", "N8 1.159 -2.619 -0.540 -2.27 -0.70", "N9 1.165 -0.677 2.128 -2.29 -1.02", "N10 -0.386 2.181 2.168 -2.38 -0.92", "N11 -2.080 -0.754 2.161 -2.38 -0.92", "N12 1.258 -0.730 -3.055 -2.43 -0.59", "Al13 2.750 0.232 -2.415 +2.40 -0.48", "Al14 1.172 -2.503 -2.419 +2.40 -0.47", "N15 -1.946 2.922 -0.465 -2.40 -0.23", "N16 -3.496 0.224 -0.468 -2.40 -0.24", "N17 -0.415 0.240 4.481 -2.39 -0.60"]}, "references": {"O_N(+1)": "One O lies on a 4-fold site of N, with 4 Al at 1.95 to 1.98 Å.", "Sc_Al(0)": "One Sc lies on a 4-fold site of Al, with 4 N at 2.04 to 2.08 Å."}, "primitive_cell_Å": ["3.1071 0.0000 0.0000", "-1.5536 2.6908 0.0000", "0.0000 0.0000 4.9789"], "supercell_matrix": [[-4, 0, 0], [1, -2, 2], [2, 5, 0]], "nearest_image_Å": 12.4}, "run_times": ["r²SCAN relaxation in VASP, with core levels and a triplet's single point, 3 runs (160 atoms): 415 to 594 s each on 16 vCPUs (AMD EPYC, Intel Xeon).", "r²SCAN relaxation of the perfect cell in VASP, with core levels (160 atoms): 205 s on 16 vCPUs (AMD EPYC).", "r²SCAN single point in VASP, and its Bader charges in critic2, 4 runs (160 atoms): 228 to 304 s each on 16 vCPUs (AMD EPYC, Intel Xeon).", "r²SCAN single points without a core hole and with each, in VASP, from a semilocal warm-up, 5 runs (160 atoms): 252 to 920 s each on 16 vCPUs (AMD EPYC, Intel Xeon).", "HSE06 single point without a core hole, in VASP, from a semilocal warm-up, 4 runs (160 atoms): 359 to 629 s each on 16 vCPUs (AMD EPYC, Intel Xeon).", "HSE06 single point with a core hole, in VASP, from a semilocal warm-up, 7 runs (160 atoms): 383 to 920 s each on 16 vCPUs (AMD EPYC).", "PBEsol single points without a core hole and with each, in VASP, from a semilocal warm-up, 5 runs (160 atoms): 89 to 1,203 s each on 16 vCPUs (AMD EPYC, Intel Xeon).", "PBEsol single point without a core hole, in VASP, from a semilocal warm-up (160 atoms): 59 s on 16 vCPUs (Intel Xeon)."]}